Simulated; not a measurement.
{"formula": "La2TeO6", "space_group": "P2_12_12_1", "property": "Raman spectrum", "method": {"name": "harmonic modes at Γ, from force constants, Born charges and Raman tensors by perturbation theory in r²SCAN, with Placzek's formula for a powder's areas at 532 nm and 300 K, off resonance", "program": "The DFT code, with our own scripts for the modes, their symmetries and their areas", "known_error": "In our tests on 40 insulators, half of 110 measured Raman lines were met within 1.4%, and nine in ten within 7%; the line of largest area was the one that is measured strongest in 8 of 10 crystals (whose spectra we took from memory), and no efficiency was set against a measured one."}, "notes": ["Strongest means of largest area. Widths aren't calculated, and a narrow line may stand taller.", "Only a few kinds of bond are examined in naming a mode's motion, so it may also stretch others.", "Polar modes are given at their transverse frequencies, with only the Raman area that is scattered within about 15 cm⁻¹ of those. Their longitudinal and oblique waves scatter at other frequencies, and are left out of the lines, the total and the shares.", "The values leave out spin–orbit coupling.", "The remaining notes are on the crystal's structure and ground state.", "The gap in r²SCAN is typically 20 to 30% too narrow, by our tests."], "caution": "The crystal's structure or ground state is in some doubt; see the notes after the results.", "values": {"lines_allowed_by_symmetry": 105, "strongest_line_cm-1": 703, "strongest_line_percent_of_area": 34, "strongest_line_efficiency_1e-9_per_cm_per_sr": 220, "total_efficiency_1e-9_per_cm_per_sr": 650, "lines": [{"frequency_cm-1": 62, "symmetry": "A", "area_percent_of_strongest": "<1", "kinetic_energy_and_motion": "La 50%, Te 28%, O 22%"}, {"frequency_cm-1": 70, "symmetry": "B1", "area_percent_of_strongest": "<1", "kinetic_energy_and_motion": "La 71%, Te 17%"}, {"frequency_cm-1": 79, "symmetry": "A", "area_percent_of_strongest": 4, "kinetic_energy_and_motion": "La 52%, Te 28%, O 21%"}, {"frequency_cm-1": 85, "symmetry": "B2", "area_percent_of_strongest": "<1", "kinetic_energy_and_motion": "La 45%, Te 31%, O 24%"}, {"frequency_cm-1": 87, "symmetry": "B1", "area_percent_of_strongest": "<1", "kinetic_energy_and_motion": "Te 41%, La 35%, O 23%; shifts TeO₆ groups"}, {"frequency_cm-1": 92, "symmetry": "B2", "area_percent_of_strongest": "<1", "kinetic_energy_and_motion": "La 80%"}, {"frequency_cm-1": 96, "symmetry": "A", "area_percent_of_strongest": 2, "kinetic_energy_and_motion": "La 76%"}, {"frequency_cm-1": 99, "symmetry": "B3", "area_percent_of_strongest": "<1", "kinetic_energy_and_motion": "La 80%, O 20%"}, {"frequency_cm-1": 101, "symmetry": "A", "area_percent_of_strongest": 5, "kinetic_energy_and_motion": "La 58%, O 22%, Te 20%"}, {"frequency_cm-1": 106, "symmetry": "B3", "area_percent_of_strongest": "<1", "kinetic_energy_and_motion": "La 76%, O 21%"}, {"frequency_cm-1": 107, "symmetry": "B1", "area_percent_of_strongest": "<1", "kinetic_energy_and_motion": "La 60%, O 22%, Te 18%"}, {"frequency_cm-1": 109, "symmetry": "A", "area_percent_of_strongest": 3, "kinetic_energy_and_motion": "La 86%"}, {"frequency_cm-1": 118, "symmetry": "B3", "area_percent_of_strongest": "<1", "kinetic_energy_and_motion": "La 50%, Te 29%, O 22%"}, {"frequency_cm-1": 121, "symmetry": "B1", "area_percent_of_strongest": 3, "kinetic_energy_and_motion": "La 94%"}, {"frequency_cm-1": 122, "symmetry": "B2", "area_percent_of_strongest": "<1", "kinetic_energy_and_motion": "La 70%"}, {"frequency_cm-1": 124, "symmetry": "B3", "area_percent_of_strongest": "<1", "kinetic_energy_and_motion": "La 80%"}, {"frequency_cm-1": 126, "symmetry": "B2", "area_percent_of_strongest": 1, "kinetic_energy_and_motion": "La 47%, O 43%"}, {"frequency_cm-1": 128, "symmetry": "A", "area_percent_of_strongest": 2, "kinetic_energy_and_motion": "La 48%, O 44%"}, {"frequency_cm-1": 137, "symmetry": "B2", "area_percent_of_strongest": 2, "kinetic_energy_and_motion": "La 78%"}, {"frequency_cm-1": 139, "symmetry": "A", "area_percent_of_strongest": 5, "kinetic_energy_and_motion": "La 79%"}, {"frequency_cm-1": 143, "symmetry": "B1", "area_percent_of_strongest": "<1", "kinetic_energy_and_motion": "O 61%, La 29%"}, {"frequency_cm-1": 143, "symmetry": "B3", "area_percent_of_strongest": 2, "kinetic_energy_and_motion": "O 50%, La 25%, Te 24%"}, {"frequency_cm-1": 147, "symmetry": "B1", "area_percent_of_strongest": 2, "kinetic_energy_and_motion": "O 62%, La 26%"}, {"frequency_cm-1": 151, "symmetry": "B3", "area_percent_of_strongest": "<1", "kinetic_energy_and_motion": "La 82%"}, {"frequency_cm-1": 160, "symmetry": "B2", "area_percent_of_strongest": "<1", "kinetic_energy_and_motion": "O 64%, La 21%, Te 16%"}, {"frequency_cm-1": 164, "symmetry": "A", "area_percent_of_strongest": 2, "kinetic_energy_and_motion": "O 49%, La 33%, Te 18%"}, {"frequency_cm-1": 165, "symmetry": "B3", "area_percent_of_strongest": "<1", "kinetic_energy_and_motion": "La 46%, O 40%"}, {"frequency_cm-1": 167, "symmetry": "A", "area_percent_of_strongest": 9, "kinetic_energy_and_motion": "O 55%, La 33%"}, {"frequency_cm-1": 170, "symmetry": "B2", "area_percent_of_strongest": "<1", "kinetic_energy_and_motion": "La 52%, O 27%, Te 20%"}, {"frequency_cm-1": 170, "symmetry": "B1", "area_percent_of_strongest": 1, "kinetic_energy_and_motion": "La 63%, O 32%"}, {"frequency_cm-1": 173, "symmetry": "B3", "area_percent_of_strongest": "<1", "kinetic_energy_and_motion": "O 44%, Te 41%; shifts TeO₆ groups"}, {"frequency_cm-1": 177, "symmetry": "B2", "area_percent_of_strongest": "<1", "kinetic_energy_and_motion": "La 90%"}, {"frequency_cm-1": 177, "symmetry": "B1", "area_percent_of_strongest": "<1", "kinetic_energy_and_motion": "La 49%, O 41%"}, {"frequency_cm-1": 184, "symmetry": "B1", "area_percent_of_strongest": 1, "kinetic_energy_and_motion": "La 65%, O 19%, Te 16%"}, {"frequency_cm-1": 184, "symmetry": "B2", "area_percent_of_strongest": 3, "kinetic_energy_and_motion": "O 62%, La 20%, Te 19%"}, {"frequency_cm-1": 186, "symmetry": "A", "area_percent_of_strongest": "<1", "kinetic_energy_and_motion": "O 61%, La 32%"}, {"frequency_cm-1": 198, "symmetry": "B3", "area_percent_of_strongest": 1, "kinetic_energy_and_motion": "La 57%, O 33%"}, {"frequency_cm-1": 222, "symmetry": "A", "area_percent_of_strongest": 3, "kinetic_energy_and_motion": "O 62%, La 19%, Te 18%; stretches La–O"}, {"frequency_cm-1": 222, "symmetry": "B1", "area_percent_of_strongest": "<1", "kinetic_energy_and_motion": "O 76%, La 16%; stretches La–O"}, {"frequency_cm-1": 226, "symmetry": "B3", "area_percent_of_strongest": "<1", "kinetic_energy_and_motion": "O 62%, Te 28%"}, {"frequency_cm-1": 231, "symmetry": "B2", "area_percent_of_strongest": "<1", "kinetic_energy_and_motion": "O 61%, Te 22%, La 17%; stretches La–O"}, {"frequency_cm-1": 235, "symmetry": "A", "area_percent_of_strongest": 3, "kinetic_energy_and_motion": "O 56%, Te 23%, La 20%; stretches La–O"}, {"frequency_cm-1": 241, "symmetry": "B3", "area_percent_of_strongest": "<1", "kinetic_energy_and_motion": "O 72%, Te 18%; turns TeO₆ groups"}, {"frequency_cm-1": 242, "symmetry": "B2", "area_percent_of_strongest": "<1", "kinetic_energy_and_motion": "O 70%, Te 17%"}, {"frequency_cm-1": 246, "symmetry": "B1", "area_percent_of_strongest": 1, "kinetic_energy_and_motion": "O 68%, La 18%; stretches La–O"}, {"frequency_cm-1": 275, "symmetry": "B3", "area_percent_of_strongest": "<1", "kinetic_energy_and_motion": "O 95%; bends TeO₆ groups"}, {"frequency_cm-1": 278, "symmetry": "B1", "area_percent_of_strongest": 1, "kinetic_energy_and_motion": "O 92%; bends TeO₆ groups"}, {"frequency_cm-1": 289, "symmetry": "A", "area_percent_of_strongest": 2, "kinetic_energy_and_motion": "O 97%; bends TeO₆ groups"}, {"frequency_cm-1": 294, "symmetry": "B2", "area_percent_of_strongest": 6, "kinetic_energy_and_motion": "O 95%; bends TeO₆ groups"}, {"frequency_cm-1": 299, "symmetry": "A", "area_percent_of_strongest": 3, "kinetic_energy_and_motion": "O 91%; bends TeO₆ groups"}, {"frequency_cm-1": 305, "symmetry": "B2", "area_percent_of_strongest": 4, "kinetic_energy_and_motion": "O 95%; bends TeO₆ groups"}, {"frequency_cm-1": 306, "symmetry": "B1", "area_percent_of_strongest": 1, "kinetic_energy_and_motion": "O 91%; bends TeO₆ groups"}, {"frequency_cm-1": 307, "symmetry": "B2", "area_percent_of_strongest": "<1", "kinetic_energy_and_motion": "O 94%; bends TeO₆ groups"}, {"frequency_cm-1": 308, "symmetry": "B3", "area_percent_of_strongest": 1, "kinetic_energy_and_motion": "O 98%; bends TeO₆ groups"}, {"frequency_cm-1": 311, "symmetry": "B3", "area_percent_of_strongest": 5, "kinetic_energy_and_motion": "O 90%; bends TeO₆ groups"}, {"frequency_cm-1": 321, "symmetry": "A", "area_percent_of_strongest": "<1", "kinetic_energy_and_motion": "O 99%; bends TeO₆ groups"}, {"frequency_cm-1": 325, "symmetry": "B1", "area_percent_of_strongest": 5, "kinetic_energy_and_motion": "O 89%; bends TeO₆ groups"}, {"frequency_cm-1": 348, "symmetry": "B2", "area_percent_of_strongest": 2, "kinetic_energy_and_motion": "O 85%; bends TeO₆ groups"}, {"frequency_cm-1": 351, "symmetry": "A", "area_percent_of_strongest": 2, "kinetic_energy_and_motion": "O 85%; bends TeO₆ groups"}, {"frequency_cm-1": 365, "symmetry": "B3", "area_percent_of_strongest": "<1", "kinetic_energy_and_motion": "O 77%, Te 22%; bends TeO₆ groups"}, {"frequency_cm-1": 368, "symmetry": "B1", "area_percent_of_strongest": "<1", "kinetic_energy_and_motion": "O 74%, Te 24%; bends TeO₆ groups"}, {"frequency_cm-1": 375, "symmetry": "B2", "area_percent_of_strongest": "<1", "kinetic_energy_and_motion": "O 76%, Te 23%; bends TeO₆ groups"}, {"frequency_cm-1": 376, "symmetry": "A", "area_percent_of_strongest": 3, "kinetic_energy_and_motion": "O 75%, Te 24%; bends TeO₆ groups"}, {"frequency_cm-1": 385, "symmetry": "B3", "area_percent_of_strongest": 6, "kinetic_energy_and_motion": "O 96%; bends TeO₆ groups"}, {"frequency_cm-1": 390, "symmetry": "B1", "area_percent_of_strongest": 2, "kinetic_energy_and_motion": "O 76%, Te 23%; bends TeO₆ groups"}, {"frequency_cm-1": 402, "symmetry": "A", "area_percent_of_strongest": "<1", "kinetic_energy_and_motion": "O 72%, Te 26%; bends TeO₆ groups"}, {"frequency_cm-1": 409, "symmetry": "B1", "area_percent_of_strongest": "<1", "kinetic_energy_and_motion": "O 84%; bends TeO₆ groups"}, {"frequency_cm-1": 428, "symmetry": "B3", "area_percent_of_strongest": 2, "kinetic_energy_and_motion": "O 88%; bends TeO₆ groups"}, {"frequency_cm-1": 433, "symmetry": "B2", "area_percent_of_strongest": 1, "kinetic_energy_and_motion": "O 85%; bends TeO₆ groups"}, {"frequency_cm-1": 440, "symmetry": "B1", "area_percent_of_strongest": "<1", "kinetic_energy_and_motion": "O 86%; bends TeO₆ groups"}, {"frequency_cm-1": 450, "symmetry": "A", "area_percent_of_strongest": 13, "kinetic_energy_and_motion": "O 95%; bends TeO₆ groups"}, {"frequency_cm-1": 452, "symmetry": "B2", "area_percent_of_strongest": "<1", "kinetic_energy_and_motion": "O 90%; bends TeO₆ groups"}, {"frequency_cm-1": 460, "symmetry": "B3", "area_percent_of_strongest": "<1", "kinetic_energy_and_motion": "O 96%; bends TeO₆ groups"}, {"frequency_cm-1": 462, "symmetry": "A", "area_percent_of_strongest": 11, "kinetic_energy_and_motion": "O 92%; bends TeO₆ groups"}, {"frequency_cm-1": 482, "symmetry": "B2", "area_percent_of_strongest": "<1", "kinetic_energy_and_motion": "O 95%; bends TeO₆ groups"}, {"frequency_cm-1": 482, "symmetry": "B1", "area_percent_of_strongest": 2, "kinetic_energy_and_motion": "O 97%; bends TeO₆ groups"}, {"frequency_cm-1": 493, "symmetry": "A", "area_percent_of_strongest": 3, "kinetic_energy_and_motion": "O 94%; stretches Te–O antisymmetrically"}, {"frequency_cm-1": 501, "symmetry": "B3", "area_percent_of_strongest": 2, "kinetic_energy_and_motion": "O 95%; bends TeO₆ groups"}, {"frequency_cm-1": 521, "symmetry": "B1", "area_percent_of_strongest": 2, "kinetic_energy_and_motion": "O 96%; bends TeO₆ groups"}, {"frequency_cm-1": 521, "symmetry": "B3", "area_percent_of_strongest": 4, "kinetic_energy_and_motion": "O 98%; bends TeO₆ groups"}, {"frequency_cm-1": 527, "symmetry": "A", "area_percent_of_strongest": 4, "kinetic_energy_and_motion": "O 99%; stretches Te–O antisymmetrically"}, {"frequency_cm-1": 528, "symmetry": "B3", "area_percent_of_strongest": 1, "kinetic_energy_and_motion": "O 94%; stretches La–O"}, {"frequency_cm-1": 534, "symmetry": "B2", "area_percent_of_strongest": 1, "kinetic_energy_and_motion": "O 97%; bends TeO₆ groups"}, {"frequency_cm-1": 554, "symmetry": "B1", "area_percent_of_strongest": 3, "kinetic_energy_and_motion": "O 98%; stretches Te–O antisymmetrically"}, {"frequency_cm-1": 558, "symmetry": "B3", "area_percent_of_strongest": "<1", "kinetic_energy_and_motion": "O 100%; stretches Te–O antisymmetrically"}, {"frequency_cm-1": 559, "symmetry": "B2", "area_percent_of_strongest": 1, "kinetic_energy_and_motion": "O 98%; stretches Te–O antisymmetrically"}, {"frequency_cm-1": 577, "symmetry": "B2", "area_percent_of_strongest": "<1", "kinetic_energy_and_motion": "O 98%; stretches Te–O antisymmetrically"}, {"frequency_cm-1": 579, "symmetry": "B1", "area_percent_of_strongest": 2, "kinetic_energy_and_motion": "O 99%; stretches Te–O antisymmetrically"}, {"frequency_cm-1": 589, "symmetry": "A", "area_percent_of_strongest": 1, "kinetic_energy_and_motion": "O 96%; stretches Te–O antisymmetrically"}, {"frequency_cm-1": 606, "symmetry": "A", "area_percent_of_strongest": 2, "kinetic_energy_and_motion": "O 93%; stretches Te–O antisymmetrically"}, {"frequency_cm-1": 609, "symmetry": "B2", "area_percent_of_strongest": 4, "kinetic_energy_and_motion": "O 95%; stretches Te–O antisymmetrically"}, {"frequency_cm-1": 610, "symmetry": "B3", "area_percent_of_strongest": 2, "kinetic_energy_and_motion": "O 94%; stretches Te–O antisymmetrically"}, {"frequency_cm-1": 617, "symmetry": "B1", "area_percent_of_strongest": 3, "kinetic_energy_and_motion": "O 93%; stretches Te–O antisymmetrically"}, {"frequency_cm-1": 621, "symmetry": "A", "area_percent_of_strongest": 2, "kinetic_energy_and_motion": "O 93%; stretches Te–O antisymmetrically"}, {"frequency_cm-1": 621, "symmetry": "B2", "area_percent_of_strongest": 1, "kinetic_energy_and_motion": "O 91%; stretches Te–O antisymmetrically"}, {"frequency_cm-1": 636, "symmetry": "B1", "area_percent_of_strongest": 3, "kinetic_energy_and_motion": "O 90%; stretches Te–O antisymmetrically"}, {"frequency_cm-1": 646, "symmetry": "A", "area_percent_of_strongest": 3, "kinetic_energy_and_motion": "O 92%; stretches Te–O antisymmetrically"}, {"frequency_cm-1": 648, "symmetry": "B1", "area_percent_of_strongest": "<1", "kinetic_energy_and_motion": "O 94%; stretches Te–O antisymmetrically"}, {"frequency_cm-1": 653, "symmetry": "B2", "area_percent_of_strongest": 3, "kinetic_energy_and_motion": "O 88%; stretches Te–O antisymmetrically"}, {"frequency_cm-1": 679, "symmetry": "B3", "area_percent_of_strongest": "<1", "kinetic_energy_and_motion": "O 94%; stretches Te–O"}, {"frequency_cm-1": 687, "symmetry": "B3", "area_percent_of_strongest": "<1", "kinetic_energy_and_motion": "O 85%; stretches Te–O antisymmetrically"}, {"frequency_cm-1": 702, "symmetry": "B1", "area_percent_of_strongest": "<1", "kinetic_energy_and_motion": "O 99%; stretches Te–O symmetrically"}, {"frequency_cm-1": 703, "symmetry": "A", "area_percent_of_strongest": 100, "kinetic_energy_and_motion": "O 100%; stretches Te–O symmetrically"}, {"frequency_cm-1": 708, "symmetry": "B2", "area_percent_of_strongest": "<1", "kinetic_energy_and_motion": "O 98%; stretches Te–O symmetrically"}, {"frequency_cm-1": 723, "symmetry": "B3", "area_percent_of_strongest": "<1", "kinetic_energy_and_motion": "O 93%; stretches Te–O"}], "optical_modes_by_where_symmetry_allows_them": {"Raman": "27A", "Raman and infrared": "26B1 + 26B2 + 26B3"}, "mean_electronic_permittivity": 3.85}, "structure": {"cell": {"a": 5.527, "b": 9.481, "c": 10.396}, "sites": [["La", "4a", 0.0266, 0.1049, 0.4555], ["La", "4a", 0.0283, 0.2179, 0.8588], ["Te", "4a", 0.0407, 0.496, 0.3603], ["O", "4a", 0.0671, 0.8535, 0.0202], ["O", "4a", 0.1678, 0.9462, 0.2788], ["O", "4a", 0.176, 0.6341, 0.2472], ["O", "4a", 0.2018, 0.6371, 0.8252], ["O", "4a", 0.2157, 0.1115, 0.064], ["O", "4a", 0.2469, 0.5843, 0.491]], "relaxed_in": "r²SCAN", "starting_structure": "a calculated one from the Materials Project"}, "ground_state": {"method": "r²SCAN", "program": "dft", "energy_above_hull_meV_per_atom": 0, "magnetic_order": "none"}, "notes_on_the_results": {"notes": ["In the vibration at 703 cm⁻¹, with the largest move of an atom taken as 0.1 Å, the first-order changes of length include +0.05 to +0.10 Å for Te–O (1.91 to 1.96 Å long, and changing most at 1.91) and −0.09 to 0.00 Å for La–O (2.38 to 2.74 Å long, and changing most at 2.44).", "For the three strongest lines, the sites with at least 15% of the kinetic energy are: O2 (33%) and O3 (18%) in the A line at 703 cm⁻¹; O6 (42%), O3 (21%) and O5 (16%) in the A line at 450 cm⁻¹; O1 (62%) and O4 (16%) in the A line at 462 cm⁻¹. An element's sites are numbered in the structure's order.", "A separate calculation of its harmonic spectrum, by frozen waves, found no imaginary mode at its own wavevectors.", "The remaining notes are on the crystal's structure and ground state.", "Learned potentials relaxed some other structures of this formula and put them higher, and DFT didn't calculate them, so one may still be lower."]}, "run_times": {"this_property": ["r²SCAN DFPT Γ-point phonons, permittivity and Born charges with their ground state (36 atoms, 24 k-points, further k-points of its own for the field's response): 4.5 min on 16 vCPUs (AMD EPYC).", "r²SCAN DFPT Raman tensors and χ⁽²⁾ with their ground state (36 atoms, 12 k-points, 24-point k-mesh for the density and further k-points of its own for the field's response): 10 min on 16 vCPUs (Intel Xeon).", "Together these used 3.9 vCPU-hours."]}}